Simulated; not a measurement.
{"material": "amorphous SiO₂/largely crystalline HfO₂ with an oxide layer of 75% Po and 25% In", "family": "dipole layers between amorphous silica and largely crystalline hafnia", "design": {"dopant": "Po", "codopant": "In", "share": 25}, "added_cations_1e14_per_cm2": {"In": 1.81, "Po": 5.44}, "method": "Learned potentials made this structure. NEP89 quenched the two films, and PET-MAD relaxed them, and then, with every mass set to 25 u, melted the middle of the stack at 5000 K, held it at 3200 K for 4.5 ps, cooled it to 1400 K in 9 ps and then to 100 K, and relaxed it. r²SCAN at 500 eV (PAW, Γ point, dipole correction) then relaxed it for up to 12 steps, towards 0.12 eV/Å. Atoms tagged 0 stayed where the potentials put them, and those tagged 2 moved as one body. The undoped stacks' and crystalline oxides' values were calculated beforehand in the DFT code, with the same PAW files. A threshold shift is the vacuum step of a blank, which is the same stack with a layer of HfO₂, less this stack's.", "check_against_measurements": "This method missed its check: for six elements, differences between mean shifts were 0.32 V off, where 0.25 was allowed and predicting no change gives 0.44. That supports a large change's direction, and not its size. The other quantities are unchecked. No measured shift was compared for In. No measured shift was compared for Po.", "limits": "There is no silicon channel, gate metal or fixed charge, and the layer was put at the interface by hand. The potentials have no explicit long-range electrostatics. PET-MAD's energies favour large dipoles more than r²SCAN's do, so it probably exaggerates differences between layers. The slab's free faces can set its gap. The melt's height is fixed by an assumed volume for each oxide, which the added thickness mostly repeats.", "note": "This is one small glass. Its step scatters from glass to glass by 0.6 to 1.2 V, depending on the layer, so only the mean of many is a prediction. A state's shares are as the DFT code divides it among the atoms, and another division would give other shares.", "zero_of_the_shifts": "The blank only adds HfO₂ to HfO₂, which should shift nothing, yet its vacuum step lies 0.26 ± 0.05 V from that of the stack with no layer, for an unknown cause. So the zero of these shifts is unsure by about that much, and those from the blank were mostly more negative than the measured ones.", "threshold_shift_of_all_cells_V": {"mean": -0.716, "standard_error": 0.068, "cells": 125, "mean_from_the_stack_with_no_layer": -0.455}, "r2SCAN": {"vacuum_step_hafnia_less_silica_eV": 0.247, "slab_gap_eV": 2.799, "highest_filled_state_shares": {"O": 0.95, "Si": 0.0, "Hf": 0.04, "In": 0.01, "Po": 0.0}, "lowest_empty_state_shares": {"O": 0.49, "Si": 0.03, "Hf": 0.04, "In": 0.0, "Po": 0.43}, "threshold_shift_V": -2.633, "largest_force_left_eV_per_angstrom": 0.452, "dopants": {"In": {"effective_coordination_number": 4.7, "oxygen_bond_angstrom": 2.142, "share_of_its_oxygens_on_Si": 0.0, "share_of_its_oxygens_on_Hf": 1.0}, "Po": {"effective_coordination_number": 3.51, "oxygen_bond_angstrom": 2.061, "share_of_its_oxygens_on_Si": 0.3, "share_of_its_oxygens_on_Hf": 0.78}}, "Si_O_Si_bridges": 40, "oxygens_on_one_Si": 16, "O_O_bonds": 0}, "structure_from_the_learned_potentials": {"cell_angstrom": [10.5, 10.5, 29.0], "elements": "O Si Si Si O O O Si O O O Si Si O Si O Si Si Si O Si O O Si O O O Si Si O O O O O Si O O Si O O Si O O O O Si O O Si O O O O Si O Si O O O Si Si O O Si O O O O O O O O Hf O O Hf O O O O Hf O O Hf Hf O Hf O O O Hf O Hf O O O O O Hf O Hf O O O Hf O O Hf O O Hf Hf O O Hf O O O O Hf Hf O O O O Hf O Hf O O Hf O O O Hf O O O Hf O Hf O O Hf O O O In O O O O Po Po O O Po Po O O O Po O O Po In O", "tags": "11100011111001000110111001011001110001011000001100101011000001110010000121212211121221122211111221212111221211112122221122111122221211222222112111111111111111111111111", "positions_angstrom": [[10.194, 3.053, 12.347], [4.927, 4.287, 12.572], [6.678, 7.017, 8.979], [1.159, 3.825, 5.816], [6.919, 7.622, 5.832], [6.469, 1.469, 6.053], [10.454, 4.225, 9.829], [0.666, 3.737, 11.22], [7.216, 8.577, 15.505], [8.308, 3.482, 14.77], [3.847, 1.018, 10.468], [8.874, 3.632, 6.142], [10.361, 4.846, 8.317], [3.821, 5.478, 12.832], [3.841, 4.795, 5.62], [1.033, 4.197, 7.403], [7.846, 0.888, 6.731], [8.197, 1.371, 9.764], [3.244, 10.08, 10.006], [4.77, 3.497, 5.221], [7.413, 4.463, 10.64], [9.821, 1.022, 9.822], [7.56, 8.267, 13.013], [8.081, 8.376, 6.716], [1.217, 0.791, 8.053], [8.393, 4.963, 11.837], [1.856, 8.238, 7.234], [0.808, 7.929, 14.436], [0.433, 0.015, 9.201], [8.982, 2.022, 6.435], [10.392, 9.069, 8.686], [5.929, 4.579, 11.342], [3.611, 8.783, 10.886], [6.078, 7.8, 10.257], [2.26, 1.358, 6.95], [3.602, 4.779, 7.219], [3.718, 9.927, 8.444], [8.06, 7.656, 14.477], [2.317, 4.683, 5.028], [7.799, 2.983, 9.991], [2.277, 5.247, 13.414], [7.567, 8.204, 8.275], [1.594, 2.268, 5.802], [10.159, 4.002, 5.19], [4.715, 6.122, 5.298], [6.066, 3.047, 6.104], [9.706, 7.607, 14.388], [7.582, 0.575, 11.004], [0.318, 7.854, 7.709], [0.245, 6.421, 8.483], [4.06, 2.95, 12.183], [8.157, 9.908, 6.175], [1.795, 2.624, 10.844], [4.162, 3.597, 8.162], [7.677, 6.054, 14.631], [4.318, 6.796, 16.946], [7.372, 3.883, 5.58], [3.384, 2.216, 7.763], [7.768, 0.681, 8.316], [3.17, 9.232, 7.067], [5.41, 7.195, 6.308], [3.946, 3.693, 9.742], [4.976, 5.602, 16.09], [3.409, 2.537, 10.761], [5.585, 6.609, 7.823], [2.811, 0.039, 6.174], [9.547, 10.193, 16.491], [9.612, 7.793, 6.589], [8.996, 4.578, 7.464], [4.389, 8.449, 6.376], [5.712, 3.369, 7.676], [9.423, 0.158, 13.496], [4.092, 10.488, 23.544], [1.744, 5.112, 20.367], [5.565, 10.49, 22.159], [2.802, 10.044, 16.296], [2.8, 8.746, 23.916], [8.085, 6.988, 21.964], [7.577, 4.324, 17.514], [4.028, 8.376, 19.893], [1.776, 3.319, 16.382], [8.088, 3.489, 21.965], [6.743, 8.791, 20.277], [4.092, 3.489, 23.546], [6.676, 5.242, 22.45], [3.308, 1.825, 16.409], [5.85, 9.228, 16.792], [5.56, 6.99, 22.156], [10.493, 1.738, 23.967], [10.493, 8.74, 23.969], [6.628, 4.515, 15.778], [8.793, 1.69, 18.676], [7.413, 3.656, 19.554], [6.908, 1.779, 20.338], [4.21, 5.666, 20.094], [2.839, 10.49, 21.958], [5.24, 8.738, 23.972], [1.594, 8.775, 20.355], [9.344, 3.489, 23.547], [5.673, 7.396, 17.829], [1.426, 5.243, 22.445], [1.432, 1.449, 20.321], [5.892, 2.568, 16.195], [2.211, 3.516, 18.311], [1.43, 1.741, 22.443], [0.308, 6.992, 22.154], [9.142, 7.515, 17.064], [6.68, 1.739, 22.452], [9.438, 4.093, 19.533], [3.094, 6.446, 17.872], [7.782, 10.484, 19.793], [5.614, 7.098, 19.88], [5.564, 3.49, 22.159], [6.811, 1.157, 14.08], [1.429, 8.742, 22.442], [0.313, 10.491, 22.153], [10.491, 5.24, 23.969], [5.238, 5.24, 23.972], [1.705, 10.098, 17.989], [3.466, 3.756, 19.918], [9.342, 6.99, 23.546], [8.09, 10.483, 21.966], [1.83, 0.653, 14.736], [0.194, 2.24, 16.902], [9.446, 9.64, 19.306], [2.902, 10.289, 19.759], [2.837, 3.492, 21.962], [9.347, 10.487, 23.545], [8.051, 5.242, 23.92], [8.053, 1.742, 23.921], [10.452, 8.919, 17.825], [2.797, 5.245, 23.915], [0.653, 7.105, 18.636], [4.795, 10.356, 15.418], [6.678, 8.74, 22.449], [2.833, 6.999, 21.96], [0.312, 3.492, 22.154], [2.801, 1.742, 23.915], [4.089, 6.991, 23.544], [5.241, 1.739, 23.972], [2.438, 6.93, 19.783], [3.882, 1.621, 19.813], [8.051, 8.739, 23.922], [7.528, 10.366, 12.823], [2.224, 4.029, 14.472], [5.333, 3.559, 18.906], [1.684, 6.592, 14.085], [4.96, 1.717, 18.008], [5.528, 9.917, 12.434], [0.476, 4.962, 16.37], [6.826, 5.41, 20.298], [6.832, 0.165, 17.84], [8.736, 1.468, 16.636], [9.372, 4.677, 13.628], [4.034, 8.193, 16.122], [1.381, 4.971, 12.041], [9.79, 5.746, 17.846], [4.902, 1.747, 14.59], [5.678, 3.913, 13.93], [1.17, 8.883, 13.146], [4.215, 10.194, 17.922], [5.156, 8.046, 12.033], [7.404, 5.642, 9.499], [1.617, 10.191, 10.283], [0.846, 0.392, 13.003], [0.261, 2.598, 19.217], [1.266, 8.608, 15.834]]}, "structure_after_r2SCAN": {"cell_angstrom": [10.5, 10.5, 29.0], "elements": "O Si Si Si O O O Si O O O Si Si O Si O Si Si Si O Si O O Si O O O Si Si O O O O O Si O O Si O O Si O O O O Si O O Si O O O O Si O Si O O O Si Si O O Si O O O O O O O O Hf O O Hf O O O O Hf O O Hf Hf O Hf O O O Hf O Hf O O O O O Hf O Hf O O O Hf O O Hf O O Hf Hf O O Hf O O O O Hf Hf O O O O Hf O Hf O O Hf O O O Hf O O O Hf O Hf O O Hf O O O In O O O O Po Po O O Po Po O O O Po O O Po In O", "tags": "11100011111001000110111001011001110001011000001100101011000001110010000121212211121221122211111221212111221211112122221122111122221211222222112111111111111111111111111", "positions_angstrom": [[10.288, 3.073, 12.397], [4.94, 4.322, 12.368], [6.698, 7.0, 8.967], [1.159, 3.825, 5.816], [6.919, 7.622, 5.832], [6.469, 1.469, 6.053], [10.435, 4.186, 9.803], [0.669, 3.73, 11.189], [7.204, 8.795, 15.169], [8.248, 3.53, 14.663], [3.834, 0.993, 10.46], [8.874, 3.632, 6.142], [10.361, 4.846, 8.317], [3.862, 5.545, 12.582], [3.841, 4.795, 5.62], [1.033, 4.197, 7.403], [7.846, 0.888, 6.731], [8.202, 1.367, 9.756], [3.249, 10.038, 10.008], [4.77, 3.497, 5.221], [7.472, 4.469, 10.565], [9.825, 0.987, 9.845], [7.539, 8.2, 12.798], [8.081, 8.376, 6.716], [1.217, 0.791, 8.053], [8.408, 4.916, 11.781], [1.856, 8.238, 7.234], [0.801, 7.974, 14.184], [0.441, 0.005, 9.199], [8.982, 2.022, 6.435], [10.392, 9.069, 8.686], [5.934, 4.58, 11.136], [3.624, 8.738, 10.869], [6.069, 7.726, 10.256], [2.26, 1.358, 6.95], [3.602, 4.779, 7.219], [3.718, 9.927, 8.444], [8.065, 7.703, 14.313], [2.317, 4.683, 5.028], [7.839, 2.974, 9.927], [2.337, 5.307, 13.215], [7.567, 8.204, 8.275], [1.594, 2.268, 5.802], [10.159, 4.002, 5.19], [4.715, 6.122, 5.298], [6.066, 3.047, 6.104], [9.707, 7.6, 14.128], [7.558, 0.575, 10.976], [0.318, 7.854, 7.709], [0.245, 6.421, 8.483], [4.057, 2.969, 12.085], [8.157, 9.908, 6.175], [1.761, 2.573, 10.793], [4.162, 3.597, 8.162], [7.66, 6.129, 14.565], [4.187, 6.871, 16.581], [7.372, 3.883, 5.58], [3.384, 2.216, 7.763], [7.768, 0.681, 8.316], [3.17, 9.232, 7.067], [5.41, 7.195, 6.308], [3.88, 3.704, 9.718], [4.846, 5.669, 15.738], [3.37, 2.508, 10.703], [5.585, 6.609, 7.823], [2.811, 0.039, 6.174], [9.512, 10.186, 16.315], [9.612, 7.793, 6.589], [8.996, 4.578, 7.464], [4.389, 8.449, 6.376], [5.712, 3.369, 7.676], [9.347, 0.197, 13.452], [3.846, 10.519, 23.179], [1.515, 5.097, 19.986], [5.318, 10.52, 21.794], [2.704, 10.104, 16.028], [2.553, 8.777, 23.551], [7.838, 7.019, 21.599], [7.437, 4.486, 17.289], [3.807, 8.408, 19.577], [1.682, 3.222, 16.025], [7.842, 3.52, 21.6], [6.513, 8.847, 19.905], [3.846, 3.52, 23.181], [6.43, 5.273, 22.085], [3.242, 1.836, 16.174], [5.742, 9.28, 16.481], [5.313, 7.021, 21.791], [10.247, 1.769, 23.602], [10.246, 8.771, 23.604], [6.525, 4.582, 15.557], [8.671, 1.789, 18.429], [7.232, 3.722, 19.273], [6.651, 1.798, 19.956], [3.984, 5.695, 19.718], [2.593, 10.521, 21.593], [4.994, 8.769, 23.607], [1.33, 8.798, 19.923], [9.098, 3.52, 23.182], [5.528, 7.451, 17.485], [1.18, 5.274, 22.08], [1.212, 1.549, 19.972], [5.808, 2.644, 16.008], [2.04, 3.645, 17.905], [1.183, 1.772, 22.078], [0.062, 7.023, 21.789], [8.976, 7.534, 16.783], [6.433, 1.77, 22.087], [9.237, 4.33, 19.192], [2.94, 6.582, 17.496], [7.611, 10.511, 19.493], [5.402, 7.135, 19.546], [5.318, 3.521, 21.794], [6.768, 1.211, 13.956], [1.182, 8.772, 22.077], [0.067, 10.522, 21.788], [10.245, 5.271, 23.604], [4.991, 5.271, 23.607], [1.58, 10.17, 17.689], [3.272, 3.777, 19.581], [9.096, 7.021, 23.181], [7.844, 10.514, 21.601], [1.69, 0.829, 14.533], [0.053, 2.271, 16.622], [9.25, 9.614, 19.048], [2.736, 10.302, 19.443], [2.591, 3.522, 21.597], [9.101, 10.518, 23.18], [7.804, 5.273, 23.555], [7.807, 1.772, 23.556], [10.365, 8.918, 17.663], [2.551, 5.276, 23.55], [0.489, 7.004, 18.252], [4.697, 10.424, 15.135], [6.432, 8.77, 22.084], [2.586, 7.03, 21.595], [0.066, 3.523, 21.789], [2.554, 1.773, 23.55], [3.843, 7.022, 23.18], [4.995, 1.77, 23.607], [2.228, 6.933, 19.424], [3.664, 1.656, 19.47], [7.804, 8.77, 23.557], [7.457, 10.338, 12.782], [2.379, 4.071, 14.241], [5.17, 3.612, 18.612], [1.727, 6.67, 13.831], [4.938, 1.703, 17.822], [5.479, 9.914, 12.385], [0.219, 4.838, 15.641], [6.593, 5.461, 19.961], [6.715, 0.219, 17.527], [8.68, 1.443, 16.4], [9.398, 4.726, 13.636], [3.964, 8.246, 15.71], [1.427, 4.998, 11.872], [9.648, 5.694, 17.363], [4.858, 1.808, 14.427], [5.7, 3.964, 13.711], [1.129, 8.993, 12.942], [4.117, 10.183, 17.63], [5.173, 8.03, 12.011], [7.492, 5.65, 9.417], [1.622, 10.163, 10.269], [0.697, 0.466, 12.843], [0.097, 2.847, 18.991], [1.212, 8.65, 15.586]]}, "run_times": ["melt and quench of 2 cells with the learned potential PET-MAD, 64 runs (167 atoms): 2,156 to 4,934 s each on 4 vCPUs (AMD EPYC, Intel Xeon).", "r²SCAN relaxation, 125 runs (167 atoms): 555 to 2,486 s each on 16 vCPUs (AMD EPYC, Intel Xeon).", "HSE06 single point, 4 runs (167 atoms): 668 to 1,699 s each on 16 vCPUs (AMD EPYC, Intel Xeon)."]}